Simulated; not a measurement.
{"formula": "Sr2ScAlSe5", "space_group": "Cmc2_1", "property": "band gap under pressure", "method": {"name": "r²SCAN+rVV10, from cells of slightly less and more volume with the shape and atoms relaxed, at 0 K", "program": "dft", "known_error": "In our tests of r²SCAN on nine mostly stiff crystals without moments, the gap's dE/d ln V was on average 1.0 eV from the measured one and its dE/dP 7 meV per GPa, though a soft crystal's error per GPa can be many times that."}, "notes": ["The remaining notes are on the crystal's structure and ground state.", "The gap in r²SCAN+rVV10 is typically 20 to 30% too narrow, by our tests."], "structure": {"cell": {"a": 4.011, "b": 18.036, "c": 12.73}, "sites": [["Sr", "4a", 0, 0.1182, 0], ["Sr", "4a", 0, 0.1286, 0.362], ["Sc", "4a", 0, 0.2091, 0.6562], ["Al", "4a", 0, 0.4389, 0.2502], ["Se", "4a", 0, 0.0487, 0.6433], ["Se", "4a", 0, 0.2924, 0.0167], ["Se", "4a", 0, 0.311, 0.3075], ["Se", "4a", 0, 0.3525, 0.6781], ["Se", "4a", 0, 0.5011, 0.4104]], "relaxed_in": "r²SCAN+rVV10", "starting_structure": "a calculated one from the Alexandria database"}, "values": {"gap_slope_with_pressure_meV_per_GPa": -61.4, "gap_slope_with_log_volume_eV": 2.85, "least_direct_gap_slope_with_log_volume_eV": 2.43, "hydrostatic_bulk_modulus_GPa": 46.4}, "ground_state": {"method": "r²SCAN+rVV10", "program": "dft", "energy_above_hull_meV_per_atom": 7, "band_gap_eV": 1.85, "magnetic_order": "none"}, "notes_on_the_results": {"notes": ["With 2% less and more volume (steps of 0.02 in ln V), and the shape and atoms relaxed, the pressure changes by +0.97 and −0.88 GPa, which is a bulk modulus of 46.4 GPa. Each 1% of volume changes a by 0.23%, b by 0.41% and c by 0.36%.", "The r²SCAN+rVV10 gap changes by −59 meV when squeezed and by +55 meV when stretched, so dE/d ln V is 2.85 eV and dE/dP is −61.4 meV per GPa.", "The least direct gap changes by −50 meV when squeezed and by +47 meV when stretched, so its dE/d ln V is 2.43 eV and its dE/dP is −52.3 meV per GPa."]}, "run_times": {"this_property": ["r²SCAN+rVV10 relaxation in a fixed cell, 8 runs (18 atoms, 80 k-points): from 20 s (3 steps) to 90 s (5 steps) on 16 vCPUs, summing to 6.5 min.", "r²SCAN+rVV10 single point with band energies, 3 runs (18 atoms, bands at 54 k-points): from 26 s (24 k-points) to 42 s (20 k-points) on 16 vCPUs (Intel Xeon), summing to 1.8 min.", "Together these used 2.2 vCPU-hours."]}}